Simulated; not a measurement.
{"series": "β-Hydride elimination from NHiPr in MMe3(NHiPr), in the gas", "what_changes": "the central atom, M", "about": "These values are gathered from the members' own records, and the series may have further members that aren't given here. A pair of members is compared in the methods that have both. The methods disagree on it if two put it in opposite orders, each by more than any stated margin, and it's otherwise too close to tell if one is within that margin. Signs are counted likewise. A percentage is null where the mean size is within the margin. Agreement between methods doesn't show that they're right.", "quantities": [{"quantity": "the reaction's enthalpy at 298 K, in kJ/mol", "methods_and_checks": ["Single points, in Gaussian bases, on PBE0-D3(BJ) structures, with shared vibrational and spin–orbit terms. CCSD(T) is in a triple-zeta basis, with MP2's correction to quadruple zeta. A member may never have been made. The check that follows covers only the members that are marked as within it. On 16 measured enthalpies of reductive elimination (of H2, CH4, SiH4 or a halogen, mostly from groups 13 and 14), ωB97M-V is off by a mean of 11 kJ/mol (3.7%), and passes the marks that were set beforehand."], "members": [{"member": "SiMe3(NHiPr)", "ωB97M-V": 136.6, "PBE0-D3(BJ)": 140.4, "r²SCAN-D4": 133.6, "ωB97M(2)": 135.9, "CCSD(T)": 134.9}, {"member": "GeMe3(NHiPr)", "ωB97M-V": 87.2, "PBE0-D3(BJ)": 92.2, "r²SCAN-D4": 84.6, "ωB97M(2)": 89.7, "CCSD(T)": 89.2}, {"member": "SnMe3(NHiPr)", "ωB97M-V": 77.2, "PBE0-D3(BJ)": 81.9, "r²SCAN-D4": 76.5, "ωB97M(2)": 80.6, "CCSD(T)": 81.0}], "agreement": {"margin": 4.0, "all methods": {"on_each_member's_sign": {"agree": 3, "disagree": 0}, "on_each_pair's_order": {"agree": 3, "disagree": 0}}, "PBE0-D3(BJ) against ωB97M-V": {"on_each_member's_sign": {"agree": 3, "disagree": 0}, "on_each_pair's_order": {"agree": 3, "disagree": 0}, "mean_difference": 4.5, "mean_absolute_difference_as_percent_of_the_mean_size": 4.5, "mean_absolute_difference_in_changes_between_members_as_percent_of_their_mean_size": 2.0}, "r²SCAN-D4 against ωB97M-V": {"on_each_member's_sign": {"agree": 3, "disagree": 0}, "on_each_pair's_order": {"agree": 3, "disagree": 0}, "mean_difference": -2.1, "mean_absolute_difference_as_percent_of_the_mean_size": 2.1, "mean_absolute_difference_in_changes_between_members_as_percent_of_their_mean_size": 3.9}, "ωB97M(2) against ωB97M-V": {"on_each_member's_sign": {"agree": 3, "disagree": 0}, "on_each_pair's_order": {"agree": 3, "disagree": 0}, "mean_difference": 1.73, "mean_absolute_difference_as_percent_of_the_mean_size": 2.2, "mean_absolute_difference_in_changes_between_members_as_percent_of_their_mean_size": 6.9}, "CCSD(T) against ωB97M-V": {"on_each_member's_sign": {"agree": 3, "disagree": 0}, "on_each_pair's_order": {"agree": 3, "disagree": 0}, "mean_difference": 1.37, "mean_absolute_difference_as_percent_of_the_mean_size": 2.5, "mean_absolute_difference_in_changes_between_members_as_percent_of_their_mean_size": 9.3}}}, {"quantity": "the saddle point's enthalpy over the separate reactants at 298 K, in kJ/mol", "methods_and_checks": ["Single points, in Gaussian bases, on PBE0-D3(BJ) structures, with shared vibrational and spin–orbit terms. CCSD(T) is in a triple-zeta basis, with MP2's correction to quadruple zeta. A member may never have been made. The check that follows covers only the members that are marked as within it. A check on 9 measured activation energies (of β-hydride elimination from alkyls of B, Al and Ga, and of the decay of SiH4, Si2H6 and GeH4) missed its marks, as only 5 gave a saddle in PBE0. With ωB97M-V added for such saddles, 9 of the same cases give one, and ωB97M-V is off by a mean of 10 kJ/mol (6.3%), and most on Si2H6, whose saddle lies under its products. Its changes between like molecules are 83% off, and too few are clear for a verdict."], "members": [{"member": "SiMe3(NHiPr)", "ωB97M-V": 313.7, "PBE0-D3(BJ)": 304.9, "r²SCAN-D4": 296.8, "ωB97M(2)": 317.2, "CCSD(T)": 317.4}, {"member": "GeMe3(NHiPr)", "ωB97M-V": 292.9, "PBE0-D3(BJ)": 283.9, "r²SCAN-D4": 273.7, "ωB97M(2)": 297.0, "CCSD(T)": 297.6}, {"member": "SnMe3(NHiPr)", "ωB97M-V": 234.5, "PBE0-D3(BJ)": 225.7, "r²SCAN-D4": 212.6, "ωB97M(2)": 237.7, "CCSD(T)": 237.2}], "agreement": {"margin": 4.0, "all methods": {"on_each_member's_sign": {"agree": 3, "disagree": 0}, "on_each_pair's_order": {"agree": 3, "disagree": 0}}, "PBE0-D3(BJ) against ωB97M-V": {"on_each_member's_sign": {"agree": 3, "disagree": 0}, "on_each_pair's_order": {"agree": 3, "disagree": 0}, "mean_difference": -8.87, "mean_absolute_difference_as_percent_of_the_mean_size": 3.2, "mean_absolute_difference_in_changes_between_members_as_percent_of_their_mean_size": 0.3}, "r²SCAN-D4 against ωB97M-V": {"on_each_member's_sign": {"agree": 3, "disagree": 0}, "on_each_pair's_order": {"agree": 3, "disagree": 0}, "mean_difference": -19.3, "mean_absolute_difference_as_percent_of_the_mean_size": 6.9, "mean_absolute_difference_in_changes_between_members_as_percent_of_their_mean_size": 6.3}, "ωB97M(2) against ωB97M-V": {"on_each_member's_sign": {"agree": 3, "disagree": 0}, "on_each_pair's_order": {"agree": 3, "disagree": 0}, "mean_difference": 3.6, "mean_absolute_difference_as_percent_of_the_mean_size": 1.3, "mean_absolute_difference_in_changes_between_members_as_percent_of_their_mean_size": 1.1}, "CCSD(T) against ωB97M-V": {"on_each_member's_sign": {"agree": 3, "disagree": 0}, "on_each_pair's_order": {"agree": 3, "disagree": 0}, "mean_difference": 3.7, "mean_absolute_difference_as_percent_of_the_mean_size": 1.3, "mean_absolute_difference_in_changes_between_members_as_percent_of_their_mean_size": 2.5}}}]}